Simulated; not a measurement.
{"formula": "SrGaAlSe4", "space_group": "P4/nbm", "property": "large polarons", "method": {"name": "r²SCAN+rVV10, by Fröhlich's model and Feynman's solution of it, from the band masses, the Born charges and the vibrations at Γ, with the response to a field in r²SCAN", "program": "dft", "known_error": "In our tests on six simple semiconductors and halides, the electrons' coupling lay within 20% of the value that follows from measurements in five (listed by Devreese, arXiv:cond-mat/0004497) and was half of it in CuCl (whose measured phonon we took from memory), and holes, edges of d or f bands and compounds of Pb, Bi or Po weren't tested."}, "notes": ["Spin–orbit coupling is left out. Where an edge is made of the levels of Se, other than s levels, it can change that carrier's mass severalfold, and the other values change with the mass.", "Masses are in electron masses, at the polar phonons' energy from each band edge, and α is the Fröhlich coupling. The model leaves out short-range forces, which can trap a carrier whatever its α.", "Here k is in the reciprocal vectors of the cell that is given.", "The remaining notes are on the crystal's structure and ground state.", "The gap in r²SCAN+rVV10 is typically 20 to 30% too narrow, by our tests."], "caution": "Some of these results are doubtful; see the notes after them.", "structure": {"origin_choice": 2, "cell": {"a": 7.733, "c": 6.201}, "sites": [["Sr", "2a", 0.25, 0.25, 0], ["Ga", "2d", 0.75, 0.25, 0.5], ["Al", "2c", 0.75, 0.25, 0], ["Se", "8m", 0.0814, 0.9186, 0.2468]], "relaxed_in": "r²SCAN+rVV10", "starting_structure": "a calculated one, made by putting other elements into a structure from the Materials Project or the Crystallography Open Database and relaxing it with the learned potential PET-OMat"}, "values": {"electron_frohlich_coupling": 1.02, "electron_polaron_binding_meV": 28, "electron_polaron_mass_m_e": 0.39, "hole_frohlich_coupling": 1.6, "hole_polaron_binding_meV": 44, "hole_polaron_mass_m_e": 1.1, "mean_longitudinal_polar_phonon_meV": 27}, "ground_state": {"method": "r²SCAN+rVV10", "program": "dft", "energy_above_hull_meV_per_atom": 8, "magnetic_order": "none"}, "notes_on_the_results": {"notes": ["ε∞ is 5.48 and ε₀ is 9.27, and 1/ε∞ − 1/ε₀, as a mean over directions, is 0.0748. The longitudinal polar modes that screen most lie between 14 and 46 meV. One mean stands for them only roughly.", "Electrons, at Z: the conductivity mass is 0.33, and α uses ⟨√m⟩² = 0.34. Summed over the polar modes, α is 1.02, and with a mean phonon of 27 meV the length √(ħ/2mω) is 20.4 Å. The polaron is bound by 27.6 meV, and its mass is 0.39.", "Holes, at a point near k = (0.26, 0.26, 0): the conductivity mass is 0.73, and α uses ⟨√m⟩² = 0.86. Summed over the polar modes, α is 1.60, and with a mean phonon of 27 meV the length √(ħ/2mω) is 12.8 Å. The polaron is bound by 44.0 meV, and its mass is 1.1. With the band's anisotropy, the coupling is taken to add to the polaron's mass as α = 1.98 would in a round band. By direction and band, the masses run from about 0.35 to 2.0 or more, so one mass stands for them only roughly. At 0.28 Å⁻¹ from this edge the band is still within 0.05 eV of it, where even the heaviest fitted mass would put it 0.14 eV away. So the band is flatter along that way than the model takes it to be, or has another valley there, and these carriers' values are rough."]}, "run_times": {"this_property": ["r²SCAN+rVV10 finite-difference Γ-point phonons with their ground state (14 atoms, 48 k-points): 54 s on 16 vCPUs (AMD EPYC).", "r²SCAN DFPT permittivity and Born charges with their ground state (14 atoms, 48 k-points, further k-points of its own for the field's response): 18 s on 16 vCPUs (Intel Xeon).", "r²SCAN+rVV10 single point with band energies, 2 runs (14 atoms, 36 k-points): 12 s (bands at 49 k-points) and 15 s (bands at 92 k-points) on 16 vCPUs (AMD EPYC).", "r²SCAN+rVV10 single point with band energies (14 atoms, 36 k-points, bands at 1 k-point): 5 s on 4 vCPUs (AMD EPYC).", "Together these used 27 vCPU-minutes."]}}